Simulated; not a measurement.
{"formula": "SnVF5", "space_group": "Immm", "property": "effective masses", "method": {"name": "r²SCAN+U without spin–orbit coupling or phonons, as the bare bands' conductivity masses, averaged over each edge's carriers at 300 K", "program": "The DFT code and BoltzTraP2 26.3.1"}, "notes": ["A carrier's mass is the harmonic mean over directions.", "The distance to the next band is the least at one k-point, among the states within 0.1 eV of the edge.", "The masses are averaged over magnetic domains.", "The moments are held in their order, which a real crystal may have lost at 300 K. Another order, even of nearly the same energy, can halve or double a heavy mass.", "Values are capped at 50 mₑ. A heavier mass is only rough, and the interpolation's noise can make it far too light.", "These masses can depend strongly on the U, and with the same U two codes differed by a quarter in one of our tests. Real carriers in such a crystal may hop as small polarons, which are left out.", "The remaining notes are on the crystal's structure and ground state.", "In our tests on five chlorides and bromides, the gap in r²SCAN with a U was up to 1.5 eV too narrow. We have tested no fluoride, whose gap may be several eV too narrow.", "r²SCAN+U can choose the wrong magnetic order, or give one to a crystal that really has none."], "caution": "Some of these results are doubtful; see the notes after them.", "values": {"electron_mass_mₑ": 42, "electron_masses_by_direction_mₑ": {"along b": 23, "along c": 48, "along a": "over 50"}, "electron_density_of_states_mass_mₑ": 19, "effective_density_of_conduction_states_at_300_K_per_cm3": 2.1e+21, "distance_to_the_next_conduction_band_of_its_spin_eV": 1.03, "hole_mass_mₑ": "over 50", "hole_masses_by_direction_mₑ": {"along b": "over 50", "along a": "over 50", "along c": "over 50"}, "hole_density_of_states_mass_mₑ": 30, "effective_density_of_valence_states_at_300_K_per_cm3": 4.2e+21, "distance_to_the_next_valence_band_of_its_spin_eV": 0.05}, "structure": {"cell": {"a": 4.002, "b": 6.743, "c": 8.415}, "sites": [["Sn", "2a", 0, 0, 0], ["V", "2c", 0.5, 0.5, 0], ["F", "2d", 0.5, 0, 0.5], ["F", "4h", 0, 0.2877, 0.5], ["F", "4i", 0, 0, 0.274]], "relaxed_in": "r²SCAN+U (U = 1 eV on V)", "starting_structure": "a calculated one from the Alexandria database"}, "ground_state": {"method": "r²SCAN+U", "program": "dft", "energy_above_hull_meV_per_atom": 74, "magnetic_order": "antiferromagnetic"}, "notes_on_the_results": {"notes": ["Electrons: 22.6 mₑ along b, 48.3 along c and 160 along a, with a harmonic mean of 42.1. Their density-of-states mass, with all bands and valleys, is 19.3 mₑ. At the edge's own wavevector, the next band of its spin lies 1.03 eV higher. Among the states within 0.1 eV of the edge, that vertical distance is no smaller.", "Holes: 87 mₑ along b, 170 along a and 250 along c, with a harmonic mean of 140. Their density-of-states mass, with all bands and valleys, is 30.3 mₑ. At the edge's own wavevector, the next band of its spin lies 0.09 eV lower. Among the states within 0.1 eV of the edge, that vertical distance falls to about 0.05 eV.", "The gap of these bands, 1.78 eV, is well under HSE06's, 3.42, but HSE06 can overstate the gaps of such compounds, so either may be the nearer.", "The magnetic cell is twice as large as the crystal's primitive cell. That folds the bands, so the next band can be the same one, brought from another wavevector."], "on_the_method": {"known_error": "We have no test on magnets or on bands as narrow as its electrons' and holes', whose masses depend strongly on the functional and the U, and whose real carriers often hop as small polarons."}}, "run_times": {"this_property": ["r²SCAN+U single point with band energies, 4 runs (14 atoms, 180 k-points, spin-polarised): from 15 s (bands at 72 k-points) to 32 s (bands at 320 k-points) on 16 vCPUs (AMD EPYC), summing to 93 s.", "BoltzTraP2, band interpolation and Boltzmann transport (14 atoms, 6 bands, 215 irreducible k-points): 4 s on 4 vCPUs (AMD EPYC).", "Together these used 25 vCPU-minutes."]}}